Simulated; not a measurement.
{"series": "Two layers of InSe, parallel", "what_changes": "the biaxial strain", "about": "These values are gathered from the members' own records, and the series may have further members that aren't given here. A pair of members is compared in the methods that have both. The methods disagree on it if two put it in opposite orders, each by more than any stated margin, and it's otherwise too close to tell if one is within that margin. Signs are counted likewise. A percentage is null where the mean size is within the margin. Agreement between methods doesn't show that they're right.", "quantities": [{"quantity": "the size of the change in the potential's step between the two hollow stackings, in mV", "methods_and_checks": ["Plane-wave PAW DFT in VASP, for free-standing layers with static nuclei, each in its method's own structure. Any values in HSE06 or the RPA are instead single points on the r²SCAN+rVV10 structures. Each layer's type of structure is assumed, and it may never have been made in that form. r²SCAN+rVV10's steps are 10% off measured ones in bilayers and 20% in thicker stacks, for BN and dichalcogenides. It puts MoS₂'s above those of WS₂, MoSe₂ and WSe₂, where the one study of all four puts it lowest. Barriers, binding energies and gaps weren't checked against measurements, and the one wall's width that was is 51% too large. "], "members": [{"member": "−4% strain", "r²SCAN+rVV10": 16.9, "LDA": 42.8, "HSE06-D3(BJ)": 16.5}, {"member": "−2% strain", "r²SCAN+rVV10": 13.0, "LDA": 41.7, "HSE06-D3(BJ)": 11.6}, {"member": "−1% strain", "r²SCAN+rVV10": 9.0, "LDA": 36.8, "HSE06-D3(BJ)": 6.9}, {"member": "0% strain", "r²SCAN+rVV10": 2.3, "LDA": 28.2, "HSE06-D3(BJ)": 0.5}, {"member": "+1% strain", "r²SCAN+rVV10": 7.0, "LDA": 15.6, "HSE06-D3(BJ)": 10.5}, {"member": "+2% strain", "r²SCAN+rVV10": 19.8, "LDA": 1.4, "HSE06-D3(BJ)": 23.7}, {"member": "+4% strain", "r²SCAN+rVV10": 56.4, "LDA": 50.7, "HSE06-D3(BJ)": 62.4}], "agreement": {"all methods": {"on_each_member's_sign": {"agree": 6, "disagree": 0}, "on_each_pair's_order": {"agree": 13, "disagree": 7}}, "LDA against r²SCAN+rVV10": {"on_each_member's_sign": {"agree": 7, "disagree": 0}, "on_each_pair's_order": {"agree": 15, "disagree": 6}, "mean_difference": 13.3, "mean_absolute_difference_as_percent_of_the_mean_size": 113.3, "mean_absolute_difference_in_changes_between_members_as_percent_of_their_mean_size": 115.2}, "HSE06-D3(BJ) against r²SCAN+rVV10": {"on_each_member's_sign": {"agree": 6, "disagree": 0}, "on_each_pair's_order": {"agree": 20}, "mean_difference": 1.1, "mean_absolute_difference_as_percent_of_the_mean_size": 15.4, "mean_absolute_difference_in_changes_between_members_as_percent_of_their_mean_size": 20.7}}}, {"quantity": "the barrier to sliding out of the lower hollow, in meV per cell"}, {"quantity": "the binding energy, in meV/Å²"}, {"quantity": "the spacing in the lower hollow, in Å", "methods_and_checks": ["Plane-wave PAW DFT in VASP, for free-standing layers with static nuclei, each in its method's own structure. Any values in HSE06 or the RPA are instead single points on the r²SCAN+rVV10 structures. Each layer's type of structure is assumed, and it may never have been made in that form. r²SCAN+rVV10's steps are 10% off measured ones in bilayers and 20% in thicker stacks, for BN and dichalcogenides. It puts MoS₂'s above those of WS₂, MoSe₂ and WSe₂, where the one study of all four puts it lowest. Barriers, binding energies and gaps weren't checked against measurements, and the one wall's width that was is 51% too large. "], "members": [{"member": "−4% strain", "r²SCAN+rVV10": 3.193, "LDA": 2.954}, {"member": "−2% strain", "r²SCAN+rVV10": 3.167, "LDA": 2.917}, {"member": "−1% strain", "r²SCAN+rVV10": 3.142, "LDA": 2.894}, {"member": "0% strain", "r²SCAN+rVV10": 3.121, "LDA": 2.875}, {"member": "+1% strain", "r²SCAN+rVV10": 3.104, "LDA": 2.843}, {"member": "+2% strain", "r²SCAN+rVV10": 3.08, "LDA": 2.822}, {"member": "+4% strain", "r²SCAN+rVV10": 3.026, "LDA": 2.761}], "agreement": {"margin": 0.005, "all methods": {"on_each_member's_sign": {"agree": 7, "disagree": 0}, "on_each_pair's_order": {"agree": 21, "disagree": 0}}, "LDA against r²SCAN+rVV10": {"on_each_member's_sign": {"agree": 7, "disagree": 0}, "on_each_pair's_order": {"agree": 21, "disagree": 0}, "mean_difference": -0.252, "mean_absolute_difference_as_percent_of_the_mean_size": 8.1, "mean_absolute_difference_in_changes_between_members_as_percent_of_their_mean_size": 16.5}}}, {"quantity": "the gap in the hollow that is lower in r²SCAN+rVV10, in eV", "methods_and_checks": ["Plane-wave PAW DFT in VASP, for free-standing layers with static nuclei, each in its method's own structure. Any values in HSE06 or the RPA are instead single points on the r²SCAN+rVV10 structures. Each layer's type of structure is assumed, and it may never have been made in that form. r²SCAN+rVV10's steps are 10% off measured ones in bilayers and 20% in thicker stacks, for BN and dichalcogenides. It puts MoS₂'s above those of WS₂, MoSe₂ and WSe₂, where the one study of all four puts it lowest. Barriers, binding energies and gaps weren't checked against measurements, and the one wall's width that was is 51% too large. "], "members": [{"member": "−4% strain", "r²SCAN+rVV10": 2.228, "LDA": 1.713, "HSE06": 2.597}, {"member": "−2% strain", "r²SCAN+rVV10": 1.892, "LDA": 1.398, "HSE06": 2.249}, {"member": "−1% strain", "r²SCAN+rVV10": 1.709, "LDA": 1.233, "HSE06": 2.06}, {"member": "0% strain", "r²SCAN+rVV10": 1.527, "LDA": 1.067, "HSE06": 1.869}, {"member": "+1% strain", "r²SCAN+rVV10": 1.347, "LDA": 0.899, "HSE06": 1.681}, {"member": "+2% strain", "r²SCAN+rVV10": 1.169, "LDA": 0.74, "HSE06": 1.496}, {"member": "+4% strain", "r²SCAN+rVV10": 0.834, "LDA": 0.441, "HSE06": 1.14}]}, {"quantity": "a lone shear wall's width in the continuum model, in nm", "methods_and_checks": ["Plane-wave PAW DFT in VASP, for free-standing layers with static nuclei, each in its method's own structure. Any values in HSE06 or the RPA are instead single points on the r²SCAN+rVV10 structures. Each layer's type of structure is assumed, and it may never have been made in that form. r²SCAN+rVV10's steps are 10% off measured ones in bilayers and 20% in thicker stacks, for BN and dichalcogenides. It puts MoS₂'s above those of WS₂, MoSe₂ and WSe₂, where the one study of all four puts it lowest. Barriers, binding energies and gaps weren't checked against measurements, and the one wall's width that was is 51% too large. "], "members": [{"member": "−4% strain", "r²SCAN+rVV10": 4.08, "LDA": 3.77}, {"member": "−2% strain", "r²SCAN+rVV10": 3.85, "LDA": 3.54}, {"member": "−1% strain", "r²SCAN+rVV10": 3.73, "LDA": 3.4}, {"member": "0% strain", "r²SCAN+rVV10": 3.61, "LDA": 3.26}, {"member": "+1% strain", "LDA": 3.14}, {"member": "+2% strain", "r²SCAN+rVV10": 3.37, "LDA": 3.02}, {"member": "+4% strain", "r²SCAN+rVV10": 3.09, "LDA": 2.77}]}]}